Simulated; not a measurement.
{"formula": "Ba4TiN4", "space_group": "P-1", "property": "point defect", "of": {"defect": "N vacancy", "site": ["N", "2i", 0.0755, 0.6388, 0.1373]}, "method": {"name": "DD-RSH-CAM supercell at one k-point, with the atoms held where r²SCAN left them after a search in PBEsol, and corrected for its size", "program": "Our DFT code for the hybrid's energies, with VASP 6.6.1 for the search and the defect's orbitals, our DFT code for the band gap and the permittivities, and pydefect 0.10.1 for the correction", "known_error": "Seven anion vacancies' levels were 0.2 eV from measured ones on average. Those checks against measurement, and any on this hybrid's levels in the notes, took its energies from VASP, and weren't repeated with our DFT code's, which are used here."}, "notes": ["Charges from +3 to +1 were calculated, in a supercell of 54 atoms whose images lie 10.7 Å apart. There, at one mean-value k-point, away from Γ, VASP relaxed six defect structures with PBEsol, and then, with r²SCAN, the best at each charge that the defect held. A relaxation stops, often at its first step in the second functional, once it is predicted to gain under 4 meV more in the first or 8 meV in the second, and that gain is counted. One that runs out of steps may have up to 50 meV left. The size correction (after Kumagai and Oba) uses a static permittivity of 21 to 31 by axis. Of three sites it is on the one that is lowest at a charge of +3, by 0.14 and 0.31 eV in PBEsol. Its other charges were started only there, and on another site its levels may differ. Of the four sites that N has, only three were calculated.", "A shallow level's depth isn't the hybrid's own, since the model takes its mass and permittivity from the study in r²SCAN.", "The remaining notes are on the crystal's structure and ground state.", "The gap in r²SCAN is typically 20 to 30% too narrow, by our tests."], "caution": "Some of these results are doubtful; see the notes after them.", "values": {"host_band_gap_eV": 1.91, "stable_charges": [2, 1, 0], "further_charges_may_be_stable": true, "transition_levels": [{"charges": "+2/+1", "above_valence_band_eV": 0.76, "below_conduction_band_eV": 1.16}, {"charges": "+1/0", "above_valence_band_eV": 1.9, "below_conduction_band_eV": 0.01, "kind": "shallow donor"}]}, "structure": {"cell": {"a": 6.716, "b": 6.79, "c": 9.646, "alpha": 72.2, "beta": 79.42, "gamma": 66}, "sites": [["Ba", "2i", 0.2114, 0.005, 0.0617], ["Ba", "2i", 0.2471, 0.7304, 0.4604], ["Ba", "2i", 0.2697, 0.0766, 0.6542], ["Ba", "2i", 0.2914, 0.5245, 0.8797], ["Ti", "2i", 0.2312, 0.3381, 0.2562], ["N", "2i", 0.035, 0.1746, 0.3177], ["N", "2i", 0.0755, 0.6388, 0.1373], ["N", "2i", 0.4004, 0.3141, 0.4113], ["N", "2i", 0.4591, 0.1807, 0.1267]], "relaxed_in": "r²SCAN", "starting_structure": "a calculated one from the Materials Project"}, "ground_state": {"method": "r²SCAN", "program": "our DFT code", "energy_above_hull_meV_per_atom": 44, "magnetic_order": "none"}, "notes_on_the_results": {"notes": ["VASP then ran DD-RSH-CAM on three of the defect's structures and on the perfect cell, with the atoms held. Those are the states that were stable in r²SCAN or might become so, and the hybrid hasn't tested any other charge. The valence-band top is the perfect cell's highest level, moved by r²SCAN's step from its k-point to the true top, and the gap of 1.9 eV is DD-RSH-CAM's by our DFT code. DD-RSH-CAM's share of exact exchange falls from 100% at short range to 14% at long range, which is the inverse of the crystal's electronic permittivity, and is half way between at 0.4 Å. Where a band edge is made of d levels whose shell isn't full, DD-RSH-CAM's gap can be far too wide: by 1 to 3 eV in the monoxides from MnO to NiO (Liu et al., 2020, J. Phys.: Condens. Matter 32, 015502). In our tests it is 0.7 eV too wide in TiO₂, whose shell is empty, and in LiCoO₂, whose cobalt has no moment, it is 6.5 eV where HSE06 gives 4.2. Our DFT code then ran each of VASP's DD-RSH-CAM supercells again, with its own PAW files, starting from VASP's spins, and sought no other spin. The hybrid's energies and forces, the potentials for its size corrections and the perfect cell's levels are all our DFT code's. VASP's runs give only the shapes and heights of the defect's orbitals, which decide whether a state counts, and the atoms' shares of the spin.", "As the Fermi level rises through the gap, the defect's charge goes from +2 to +1, then 0. (+2/+1) lies 0.76 eV above the valence-band top and 1.16 eV below the conduction-band bottom. (+1/0) is shallow: no supercell had that charge, and a hydrogen-like model with a calculated band mass of 0.76 free-electron masses binds it by roughly 0.015 eV. No negative state was found to be stable in the gap.", "Counting from the valence-band top, the study from r²SCAN's energies, in HSE06's gap of 1.7 eV, has (+2/+1) at 0.70 eV; (+1/0) shallow, about 0.015 eV from the conduction-band bottom by a hydrogen-like model. That puts (+2/+1) 0.97 eV below HSE06's conduction-band bottom.", "At a charge of +2, with one unpaired electron and 49% of the atoms' spin on one Ti, its nearest Ti (at first 1.96 Å away) moves about 0.05 Å outwards. At a charge of +1, its nearest Ti (at first 1.96 Å away) moves about 0.15 Å outwards.", "At a charge of +3, DD-RSH-CAM leaves a force of 1.0 eV/Å, net of any in the perfect cell, on an atom of a localised state that misses being stable by 0.35 eV, so that state might gain up to some tenths of an eV by relaxing.", "No run was made at a charge of 0, so a deeper state there isn't ruled out. No run was made at a negative charge, since the search stops where PBEsol shows no level of the defect's own for more electrons, so such a state isn't ruled out."]}, "run_times": {"this_property": ["Our DFT code, r²SCAN DFPT permittivity and Born charges with their ground state (18 atoms, 75 k-points, further k-points of its own for the field's response): 1.8 min on 16 vCPUs (Intel Xeon).", "Our DFT code, RPA@r²SCAN dielectric matrix at one q-point with its ground state (18 atoms, 4 k-points, 1,593 empty bands, 150 eV screening cutoff): 42 s on 16 vCPUs (AMD EPYC).", "Our DFT code, DD-RSH-CAM single point (18 atoms, 48 k-points): 1.8 min on 32 vCPUs (AMD EPYC).", "Our DFT code, DD-RSH-CAM's screened stand-in single point with band energies (18 atoms, 48 k-points, bands at 1 k-point): 4.6 min on 32 vCPUs (Intel Xeon).", "Our DFT code, r²SCAN single point (18 atoms, 24 k-points): 18 s on 4 vCPUs (Intel Xeon).", "Our DFT code, HSE06 single point with band energies (18 atoms, 48 k-points, bands at 1 k-point): 2.6 min on 32 vCPUs (Intel Xeon).", "Our DFT code, r²SCAN single point with band energies (18 atoms, 60 k-points, bands at 4 k-points): 10 s on 16 vCPUs (Intel Xeon).", "Our DFT code, r²SCAN DFPT Γ-point phonons, permittivity and Born charges with their ground state (18 atoms, 75 k-points, further k-points of its own for the field's response): 91 s on 16 vCPUs (AMD EPYC).", "pydefect, finite-size charge corrections, 15 runs: 1 to 4 s each on 4 vCPUs, summing to 42 s.", "Our DFT code, DD-RSH-CAM single point of a supercell, 4 runs (1 k-point): from 2.8 min (54 atoms) to 6.8 min (53 atoms) on 4 vCPUs (Intel Xeon), summing to 21 min.", "Its runs, timed or not, include those on the perfect crystal, and the semilocal search for the defect's structures."]}}